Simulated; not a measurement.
{"material": "amorphous Sr₀.₇Ti₀.₃O₁.₃ on 3C-SiC", "family": "amorphous insulators on silicon, germanium and other cubic channels", "design": {"channel": "3C-SiC", "host": "Sr", "guest": "Ti", "share": 0.3, "nitrogen": 0}, "what": "one periodic stack of amorphous Sr₀.₇Ti₀.₃O₁.₃ and 3C-SiC(001), with two interfaces", "formula": "Sr25Ti11C60O67Si70", "method": "A stack is periodic, with two abrupt interfaces on 3C-SiC(001), and has no native oxide, interlayer, hydrogen or fixed charge. Both of the channel's faces end in Si. The insulator has just enough extra anions to take the electrons of the faces' cut bonds. The insulator was melted and quenched between the faces by the learned potential PET-MAD, with every mass set to 25 u, under restraints that keep the channel whole, its back bonds free of anions, the anions apart and the film unpolarised. Then r²SCAN relaxed it for up to about eight steps at one k-point, with the channel's inner planes held, and lined up the two sides by the potentials at their atoms. The insulator's edges are medians over 6 cells of the glass alone, which PET-MAD quenched and r²SCAN relaxed. They are from PBE0 with 1/ε∞ of exact exchange, in one snapshot of PET-MAD's zero-point and 300 K vibrations. The channel's edges are HSE06's at r²SCAN's lattice, with the valence edge raised as spin–orbit coupling raises r²SCAN's. The code is our DFT code, but for the channel's lattice and spin–orbit shift and the glass's ε∞, which are VASP's.", "check_against_measurements": {"summary": "This method failed its check, against internal photoemission from one group on 12 channels and photoemission from seven groups on silicon. Between channels, a change in the insulator's conduction edge over the channel's valence edge was 0.68 eV off (root mean square), where 0.5 was allowed and predicting no change gives 0.70. A change of insulator was 0.69 eV off for electrons, against 0.64, and 0.87 for holes, against 0.92. Without silica, both were about twice as far off as predicting no change. Against internal photoemission, the conduction edges of insulators other than silica lay 0.5 eV too low on silicon, on average, and 0.5 eV too high on germanium. Barriers for holes were 0.7 eV too high on average, and Al₂O₃'s and HfO₂'s on silicon 0.9 to 2.3 eV too high. Nine of the alloy channels weren't compared, SiGe among them. The channel's gap, which the barrier for electrons subtracts, is unchecked, as are the density, the permittivity and the bonds.", "properties": {}}, "caveats": ["The potential feels no long-range field, and it sets where the ions near the interface end up, and so the interface's dipole. Melting eight pairs again in r²SCAN moved their mean barriers by up to 0.7 eV, and the standard errors leave that out.", "A stack has a gap if r²SCAN gives it over 0.3 eV at its one k-point. The others are averaged in, and the mean is unsound if they are the majority.", "By our own rule, a cell is partly crystallised if its cations' strongest Bragg peak is over half a perfect crystal's. Glassy ones have 0.15 to 0.4 of it, and some lie between.", "The hybrid's gaps of these glasses can miss those of real films by about 2 eV either way. Silica's is 9.9 eV against a measured 8.9 (Afanas'ev and Stesmans, 2000)."], "this_stack": {"electron_barrier_ev": 3.241, "hole_barrier_ev": -0.005, "r2scan_gap_at_one_k_point_ev": 1.361}, "mean_of_all_stacks": {"electron_barrier_ev": 2.856, "hole_barrier_ev": 0.379, "percent_with_a_gap": 100.0}, "partly_crystallised": false, "strongest_bragg_peak_of_the_cations": 0.237, "mean_atom_of_the_channel_faces": {"bonds_to_insulator_anions": 2.0, "bonds_to_insulator_cations": 0.0, "bonds_along_the_face": 0.0, "share_with_under_four_bonds": 0.0}, "largest_force_left_ev_angstrom": 0.127, "quench_ps": 13.8, "structure_from_learned_potential": {"lattice_angstrom": [[8.708, 4.354, 0.0], [-4.354, 8.708, 0.0], [0.0, 0.0, 33.895]], "sites_fractional": [["Si", 0.0228, 0.0105, 0.389], ["Si", 0.2979, 0.0991, 0.3784], ["Si", 0.2025, 0.4015, 0.3761], ["Si", 0.4752, 0.494, 0.3895], ["Si", 0.3871, 0.7945, 0.3801], ["Si", 0.6641, 0.8904, 0.3916], ["Si", 0.5704, 0.1913, 0.3885], ["Si", 0.9246, 0.3086, 0.3863], ["Si", 0.8303, 0.6112, 0.3922], ["Si", 0.1133, 0.7044, 0.3809], ["C", 0.2496, 0.2484, 0.3484], ["C", 0.347, 0.9467, 0.3498], ["C", 0.4472, 0.6428, 0.353], ["C", 0.5471, 0.3495, 0.3568], ["C", 0.6437, 0.0469, 0.3571], ["C", 0.75, 0.7516, 0.3589], ["C", 0.8528, 0.4543, 0.3569], ["C", 0.9519, 0.1508, 0.3555], ["C", 0.0515, 0.8578, 0.3542], ["C", 0.1522, 0.5548, 0.349], ["Si", 0.0967, 0.1986, 0.3194], ["Si", 0.1969, 0.9004, 0.3193], ["Si", 0.3027, 0.6, 0.3188], ["Si", 0.4036, 0.3008, 0.3199], ["Si", 0.5009, 0.9989, 0.3204], ["Si", 0.6022, 0.6972, 0.3228], ["Si", 0.6999, 0.401, 0.3238], ["Si", 0.7976, 0.0987, 0.3234], ["Si", 0.8972, 0.8036, 0.323], ["Si", 0.9976, 0.5016, 0.3203], ["C", 0.15, 0.05, 0.289], ["C", 0.45, 0.15, 0.289], ["C", 0.35, 0.45, 0.289], ["C", 0.65, 0.55, 0.289], ["C", 0.55, 0.85, 0.289], ["C", 0.85, 0.95, 0.289], ["C", 0.75, 0.25, 0.289], ["C", 0.05, 0.35, 0.289], ["C", 0.95, 0.65, 0.289], ["C", 0.25, 0.75, 0.289], ["Si", 0.0, 0.0, 0.2569], ["Si", 0.3, 0.1, 0.2569], ["Si", 0.2, 0.4, 0.2569], ["Si", 0.5, 0.5, 0.2569], ["Si", 0.4, 0.8, 0.2569], ["Si", 0.7, 0.9, 0.2569], ["Si", 0.6, 0.2, 0.2569], ["Si", 0.9, 0.3, 0.2569], ["Si", 0.8, 0.6, 0.2569], ["Si", 0.1, 0.7, 0.2569], ["C", 0.25, 0.25, 0.2248], ["C", 0.35, 0.95, 0.2248], ["C", 0.45, 0.65, 0.2248], ["C", 0.55, 0.35, 0.2248], ["C", 0.65, 0.05, 0.2248], ["C", 0.75, 0.75, 0.2248], ["C", 0.85, 0.45, 0.2248], ["C", 0.95, 0.15, 0.2248], ["C", 0.05, 0.85, 0.2248], ["C", 0.15, 0.55, 0.2248], ["Si", 0.1, 0.2, 0.1927], ["Si", 0.2, 0.9, 0.1927], ["Si", 0.3, 0.6, 0.1927], ["Si", 0.4, 0.3, 0.1927], ["Si", 0.5, 1.0, 0.1927], ["Si", 0.6, 0.7, 0.1927], ["Si", 0.7, 0.4, 0.1927], ["Si", 0.8, 0.1, 0.1927], ["Si", 0.9, 0.8, 0.1927], ["Si", 1.0, 0.5, 0.1927], ["C", 0.15, 0.05, 0.1606], ["C", 0.45, 0.15, 0.1606], ["C", 0.35, 0.45, 0.1606], ["C", 0.65, 0.55, 0.1606], ["C", 0.55, 0.85, 0.1606], ["C", 0.85, 0.95, 0.1606], ["C", 0.75, 0.25, 0.1606], ["C", 0.05, 0.35, 0.1606], ["C", 0.95, 0.65, 0.1606], ["C", 0.25, 0.75, 0.1606], ["Si", 0.0, 0.0, 0.1285], ["Si", 0.3, 0.1, 0.1285], ["Si", 0.2, 0.4, 0.1285], ["Si", 0.5, 0.5, 0.1285], ["Si", 0.4, 0.8, 0.1285], ["Si", 0.7, 0.9, 0.1285], ["Si", 0.6, 0.2, 0.1285], ["Si", 0.9, 0.3, 0.1285], ["Si", 0.8, 0.6, 0.1285], ["Si", 0.1, 0.7, 0.1285], ["C", 0.25, 0.25, 0.0963], ["C", 0.35, 0.95, 0.0963], ["C", 0.45, 0.65, 0.0963], ["C", 0.55, 0.35, 0.0963], ["C", 0.65, 0.05, 0.0963], ["C", 0.75, 0.75, 0.0963], ["C", 0.85, 0.45, 0.0963], ["C", 0.95, 0.15, 0.0963], ["C", 0.05, 0.85, 0.0963], ["C", 0.15, 0.55, 0.0963], ["Si", 0.1013, 0.1978, 0.0651], ["Si", 0.1995, 0.8997, 0.0649], ["Si", 0.2993, 0.6015, 0.0649], ["Si", 0.3978, 0.304, 0.0654], ["Si", 0.5002, 0.0032, 0.0645], ["Si", 0.6039, 0.704, 0.0629], ["Si", 0.7008, 0.4028, 0.0652], ["Si", 0.7993, 0.0993, 0.065], ["Si", 0.8952, 0.7977, 0.0625], ["Si", 0.999, 0.4987, 0.0639], ["C", 0.15, 0.0482, 0.0322], ["C", 0.4466, 0.1567, 0.0333], ["C", 0.349, 0.4534, 0.0321], ["C", 0.6533, 0.5503, 0.031], ["C", 0.5537, 0.8589, 0.0296], ["C", 0.8454, 0.9524, 0.0304], ["C", 0.7506, 0.2521, 0.0339], ["C", 0.053, 0.3453, 0.0326], ["C", 0.9444, 0.644, 0.0287], ["C", 0.2486, 0.7504, 0.0321], ["Si", 0.0011, 0.9927, 0.0012], ["Si", 0.2997, 0.1028, 0.0019], ["Si", 0.2002, 0.3994, 0.0011], ["Si", 0.4983, 0.509, 0.0019], ["Si", 0.3977, 0.8071, 0.0023], ["Si", 0.6928, 0.9395, 0.9948], ["Si", 0.5927, 0.2246, 0.0042], ["Si", 0.9065, 0.2812, 0.0029], ["Si", 0.8026, 0.5665, 0.9943], ["Si", 0.0994, 0.6968, 0.0005], ["O", 0.35, 0.9544, 0.9781], ["O", 0.448, 0.6583, 0.9778], ["O", 0.274, 0.3487, 0.8723], ["Sr", 0.1975, 0.9605, 0.5073], ["Ti", 0.5522, 0.8087, 0.5571], ["Ti", 0.3886, 0.9601, 0.8231], ["O", 0.7525, 0.6204, 0.9527], ["O", 0.5288, 0.7529, 0.7128], ["O", 0.4188, 0.8548, 0.5191], ["O", 0.5883, 0.6285, 0.5239], ["O", 0.7987, 0.15, 0.4983], ["O", 0.7077, 0.8984, 0.5461], ["O", 0.0472, 0.6177, 0.5879], ["O", 0.0753, 0.3597, 0.4037], ["O", 0.8809, 0.1178, 0.5928], ["O", 0.2047, 0.9392, 0.8217], ["Ti", 0.6479, 0.7556, 0.8255], ["O", 0.053, 0.8472, 0.9779], ["Sr", 0.5067, 0.407, 0.8361], ["O", 0.6439, 0.6056, 0.8597], ["O", 0.1508, 0.5475, 0.9781], ["O", 0.9524, 0.0038, 0.4318], ["O", 0.1068, 0.8155, 0.74], ["O", 0.6644, 0.6618, 0.596], ["Sr", 0.5835, 0.743, 0.9157], ["O", 0.4137, 0.5266, 0.5903], ["Ti", 0.5809, 0.5074, 0.57], ["O", 0.6202, 0.4142, 0.7729], ["O", 0.0482, 0.9553, 0.6618], ["O", 0.4765, 0.435, 0.6738], ["O", 0.4708, 0.794, 0.8064], ["O", 0.174, 0.0556, 0.4072], ["Sr", 0.4258, 0.3099, 0.7378], ["O", 0.2051, 0.5242, 0.5116], ["O", 0.2518, 0.7484, 0.4074], ["Ti", 0.056, 0.6125, 0.5349], ["O", 0.4152, 0.0274, 0.873], ["Sr", 0.0524, 0.3615, 0.4765], ["O", 0.1443, 0.2587, 0.6068], ["O", 0.1245, 0.1987, 0.523], ["O", 0.2868, 0.4915, 0.7998], ["Ti", 0.0646, 0.7913, 0.6871], ["Sr", 0.8612, 0.5343, 0.6262], ["Ti", 0.0341, 0.394, 0.7241], ["Sr", 0.546, 0.9903, 0.725], ["O", 0.9101, 0.5198, 0.514], ["Ti", 0.1648, 0.4085, 0.8328], ["O", 0.9772, 0.2199, 0.7365], ["O", 0.9535, 0.1395, 0.9773], ["O", 0.7243, 0.8855, 0.952], ["Sr", 0.835, 0.4771, 0.895], ["O", 0.9448, 0.5078, 0.7577], ["O", 0.2496, 0.2494, 0.978], ["O", 0.2221, 0.7034, 0.6702], ["Sr", 0.324, 0.6632, 0.7445], ["O", 0.479, 0.8862, 0.6009], ["O", 0.6772, 0.3785, 0.6081], ["O", 0.0268, 0.7868, 0.5179], ["O", 0.7754, 0.7537, 0.7879], ["Sr", 0.4752, 0.6935, 0.6471], ["O", 0.3222, 0.4423, 0.4059], ["Ti", 0.7935, 0.1063, 0.4498], ["O", 0.4214, 0.1435, 0.4065], ["Ti", 0.5576, 0.2986, 0.6455], ["Sr", 0.922, 0.8595, 0.5949], ["O", 0.7715, 0.5936, 0.4349], ["O", 0.9792, 0.399, 0.6728], ["Sr", 0.1667, 0.0647, 0.7554], ["Sr", 0.6883, 0.4135, 0.4776], ["O", 0.6394, 0.2079, 0.4312], ["Sr", 0.1838, 0.1224, 0.8754], ["O", 0.7165, 0.9297, 0.4355], ["Sr", 0.2204, 0.461, 0.647], ["Sr", 0.3941, 0.6515, 0.4794], ["Sr", 0.3161, 0.3349, 0.5546], ["Sr", 0.6556, 0.1423, 0.5634], ["O", 0.9877, 0.6576, 0.4081], ["O", 0.5127, 0.8355, 0.4084], ["O", 0.0914, 0.2428, 0.8179], ["Ti", 0.0521, 0.1536, 0.5729], ["O", 0.6349, 0.0958, 0.9767], ["O", 0.7215, 0.2898, 0.8656], ["O", 0.6809, 0.8871, 0.8604], ["O", 0.1309, 0.9888, 0.5761], ["O", 0.5548, 0.355, 0.5354], ["Sr", 0.6449, 0.0913, 0.8974], ["Sr", 0.8405, 0.3168, 0.7988], ["O", 0.0123, 0.514, 0.8468], ["O", 0.8645, 0.4129, 0.9757], ["Sr", 0.7972, 0.7591, 0.4887], ["O", 0.6493, 0.1805, 0.6779], ["O", 0.4263, 0.0888, 0.7864], ["Sr", 0.2904, 0.029, 0.636], ["O", 0.532, 0.5267, 0.4319], ["O", 0.5461, 0.3642, 0.9783], ["O", 0.8715, 0.2787, 0.4305], ["Sr", 0.013, 0.7094, 0.7997], ["O", 0.2152, 0.43, 0.7194], ["Sr", 0.8999, 0.1613, 0.6668], ["O", 0.342, 0.094, 0.7038], ["O", 0.9001, 0.7095, 0.6756], ["O", 0.4453, 0.2125, 0.6112], ["Sr", 0.7206, 0.6034, 0.732]]}, "structure_after_r2scan": {"lattice_angstrom": [[8.708, 4.354, 0.0], [-4.354, 8.708, 0.0], [0.0, 0.0, 33.895]], "sites_fractional": [["Si", 0.0241, 0.0086, 0.3871], ["Si", 0.2977, 0.1003, 0.3782], ["Si", 0.2018, 0.4019, 0.3777], ["Si", 0.4782, 0.4926, 0.3896], ["Si", 0.387, 0.7945, 0.3804], ["Si", 0.667, 0.885, 0.3916], ["Si", 0.5727, 0.1888, 0.3891], ["Si", 0.927, 0.306, 0.3867], ["Si", 0.8313, 0.6069, 0.3917], ["Si", 0.1132, 0.705, 0.3808], ["C", 0.2492, 0.2504, 0.3485], ["C", 0.3473, 0.9472, 0.3497], ["C", 0.4476, 0.6425, 0.3531], ["C", 0.5493, 0.348, 0.3568], ["C", 0.6464, 0.0451, 0.3574], ["C", 0.7504, 0.7483, 0.3585], ["C", 0.855, 0.4516, 0.3566], ["C", 0.9537, 0.1508, 0.3546], ["C", 0.0532, 0.8569, 0.353], ["C", 0.152, 0.554, 0.3494], ["Si", 0.0977, 0.1993, 0.3195], ["Si", 0.1983, 0.9008, 0.3192], ["Si", 0.3027, 0.5994, 0.3194], ["Si", 0.4038, 0.301, 0.3205], ["Si", 0.5018, 0.9986, 0.3209], ["Si", 0.6018, 0.6967, 0.323], ["Si", 0.7011, 0.4003, 0.324], ["Si", 0.7985, 0.0988, 0.3236], ["Si", 0.8975, 0.8024, 0.3231], ["Si", 0.9985, 0.5009, 0.3207], ["C", 0.15, 0.05, 0.289], ["C", 0.45, 0.15, 0.289], ["C", 0.35, 0.45, 0.289], ["C", 0.65, 0.55, 0.289], ["C", 0.55, 0.85, 0.289], ["C", 0.85, 0.95, 0.289], ["C", 0.75, 0.25, 0.289], ["C", 0.05, 0.35, 0.289], ["C", 0.95, 0.65, 0.289], ["C", 0.25, 0.75, 0.289], ["Si", 0.0, 0.0, 0.2569], ["Si", 0.3, 0.1, 0.2569], ["Si", 0.2, 0.4, 0.2569], ["Si", 0.5, 0.5, 0.2569], ["Si", 0.4, 0.8, 0.2569], ["Si", 0.7, 0.9, 0.2569], ["Si", 0.6, 0.2, 0.2569], ["Si", 0.9, 0.3, 0.2569], ["Si", 0.8, 0.6, 0.2569], ["Si", 0.1, 0.7, 0.2569], ["C", 0.25, 0.25, 0.2248], ["C", 0.35, 0.95, 0.2248], ["C", 0.45, 0.65, 0.2248], ["C", 0.55, 0.35, 0.2248], ["C", 0.65, 0.05, 0.2248], ["C", 0.75, 0.75, 0.2248], ["C", 0.85, 0.45, 0.2248], ["C", 0.95, 0.15, 0.2248], ["C", 0.05, 0.85, 0.2248], ["C", 0.15, 0.55, 0.2248], ["Si", 0.1, 0.2, 0.1927], ["Si", 0.2, 0.9, 0.1927], ["Si", 0.3, 0.6, 0.1927], ["Si", 0.4, 0.3, 0.1927], ["Si", 0.5, 1.0, 0.1927], ["Si", 0.6, 0.7, 0.1927], ["Si", 0.7, 0.4, 0.1927], ["Si", 0.8, 0.1, 0.1927], ["Si", 0.9, 0.8, 0.1927], ["Si", 1.0, 0.5, 0.1927], ["C", 0.15, 0.05, 0.1606], ["C", 0.45, 0.15, 0.1606], ["C", 0.35, 0.45, 0.1606], ["C", 0.65, 0.55, 0.1606], ["C", 0.55, 0.85, 0.1606], ["C", 0.85, 0.95, 0.1606], ["C", 0.75, 0.25, 0.1606], ["C", 0.05, 0.35, 0.1606], ["C", 0.95, 0.65, 0.1606], ["C", 0.25, 0.75, 0.1606], ["Si", 0.0, 0.0, 0.1285], ["Si", 0.3, 0.1, 0.1285], ["Si", 0.2, 0.4, 0.1285], ["Si", 0.5, 0.5, 0.1285], ["Si", 0.4, 0.8, 0.1285], ["Si", 0.7, 0.9, 0.1285], ["Si", 0.6, 0.2, 0.1285], ["Si", 0.9, 0.3, 0.1285], ["Si", 0.8, 0.6, 0.1285], ["Si", 0.1, 0.7, 0.1285], ["C", 0.25, 0.25, 0.0963], ["C", 0.35, 0.95, 0.0963], ["C", 0.45, 0.65, 0.0963], ["C", 0.55, 0.35, 0.0963], ["C", 0.65, 0.05, 0.0963], ["C", 0.75, 0.75, 0.0963], ["C", 0.85, 0.45, 0.0963], ["C", 0.95, 0.15, 0.0963], ["C", 0.05, 0.85, 0.0963], ["C", 0.15, 0.55, 0.0963], ["Si", 0.1013, 0.1979, 0.0649], ["Si", 0.1995, 0.8995, 0.0646], ["Si", 0.2993, 0.6013, 0.0645], ["Si", 0.398, 0.3037, 0.065], ["Si", 0.5004, 0.0028, 0.0641], ["Si", 0.6036, 0.7036, 0.0627], ["Si", 0.7007, 0.4026, 0.0649], ["Si", 0.7989, 0.0991, 0.0647], ["Si", 0.8952, 0.7975, 0.0623], ["Si", 0.9987, 0.4988, 0.0636], ["C", 0.1497, 0.0482, 0.0323], ["C", 0.4469, 0.1561, 0.0332], ["C", 0.3491, 0.4533, 0.032], ["C", 0.6526, 0.5502, 0.0313], ["C", 0.5532, 0.858, 0.0298], ["C", 0.8449, 0.9515, 0.0306], ["C", 0.7503, 0.2517, 0.034], ["C", 0.0529, 0.3454, 0.0328], ["C", 0.9437, 0.6441, 0.0288], ["C", 0.2485, 0.7501, 0.032], ["Si", 0.0002, 0.9926, 0.0014], ["Si", 0.2993, 0.1028, 0.002], ["Si", 0.2, 0.3992, 0.001], ["Si", 0.4989, 0.5089, 0.0015], ["Si", 0.3977, 0.8066, 0.002], ["Si", 0.6927, 0.936, 0.9946], ["Si", 0.5932, 0.2226, 0.0038], ["Si", 0.9061, 0.2818, 0.0031], ["Si", 0.8002, 0.5672, 0.9942], ["Si", 0.0986, 0.6964, 0.0006], ["O", 0.3483, 0.9544, 0.9786], ["O", 0.4482, 0.6583, 0.9779], ["O", 0.3157, 0.3239, 0.8763], ["Sr", 0.2224, 0.8989, 0.5213], ["Ti", 0.583, 0.7678, 0.5592], ["Ti", 0.438, 0.9483, 0.8239], ["O", 0.7455, 0.618, 0.9529], ["O", 0.5739, 0.7054, 0.7128], ["O", 0.4418, 0.8013, 0.5229], ["O", 0.6236, 0.5912, 0.5233], ["O", 0.8208, 0.1288, 0.4973], ["O", 0.733, 0.8659, 0.5459], ["O", 0.0675, 0.5388, 0.5892], ["O", 0.075, 0.3601, 0.4055], ["O", 0.9042, 0.0695, 0.5994], ["O", 0.2541, 0.934, 0.8185], ["Ti", 0.6892, 0.7429, 0.8247], ["O", 0.0522, 0.847, 0.9784], ["Sr", 0.53, 0.3869, 0.8353], ["O", 0.6582, 0.5973, 0.8588], ["O", 0.1503, 0.5474, 0.9784], ["O", 0.9508, 0.9928, 0.4288], ["O", 0.1442, 0.7573, 0.742], ["O", 0.6985, 0.6258, 0.5955], ["Sr", 0.5813, 0.7438, 0.9119], ["O", 0.4428, 0.4948, 0.5875], ["Ti", 0.6103, 0.4689, 0.5683], ["O", 0.6442, 0.3984, 0.7723], ["O", 0.0995, 0.9442, 0.679], ["O", 0.492, 0.3924, 0.6697], ["O", 0.5231, 0.7948, 0.7995], ["O", 0.1716, 0.059, 0.4061], ["Sr", 0.478, 0.2622, 0.7344], ["O", 0.2141, 0.459, 0.513], ["O", 0.2509, 0.7489, 0.4068], ["Ti", 0.0661, 0.5475, 0.5361], ["O", 0.4512, 0.9753, 0.8779], ["Sr", 0.061, 0.2827, 0.4805], ["O", 0.1737, 0.2082, 0.6162], ["O", 0.1462, 0.1388, 0.5324], ["O", 0.2858, 0.5019, 0.8087], ["Ti", 0.1038, 0.7616, 0.689], ["Sr", 0.8813, 0.4929, 0.6308], ["Ti", 0.0717, 0.3589, 0.7315], ["Sr", 0.5932, 0.9347, 0.7318], ["O", 0.9235, 0.4592, 0.5133], ["Ti", 0.187, 0.4001, 0.8441], ["O", 0.0107, 0.1855, 0.7421], ["O", 0.953, 0.1395, 0.9781], ["O", 0.7244, 0.8802, 0.9521], ["Sr", 0.8429, 0.4726, 0.8969], ["O", 0.9811, 0.4689, 0.7657], ["O", 0.2489, 0.249, 0.9786], ["O", 0.2597, 0.6806, 0.6688], ["Sr", 0.3661, 0.6193, 0.7462], ["O", 0.5121, 0.844, 0.603], ["O", 0.705, 0.3401, 0.607], ["O", 0.0418, 0.7299, 0.5234], ["O", 0.823, 0.7294, 0.7892], ["Sr", 0.5096, 0.6494, 0.6477], ["O", 0.3251, 0.4432, 0.4059], ["Ti", 0.7942, 0.0886, 0.4488], ["O", 0.4212, 0.1459, 0.4058], ["Ti", 0.5864, 0.2595, 0.6442], ["Sr", 0.927, 0.8058, 0.5956], ["O", 0.7775, 0.5788, 0.4344], ["O", 0.0034, 0.3754, 0.6814], ["Sr", 0.1921, 0.0112, 0.7496], ["Sr", 0.7043, 0.3952, 0.4766], ["O", 0.6392, 0.1932, 0.4325], ["Sr", 0.2225, 0.0981, 0.875], ["O", 0.7208, 0.9116, 0.4362], ["Sr", 0.2369, 0.4318, 0.6495], ["Sr", 0.4069, 0.5949, 0.4867], ["Sr", 0.3392, 0.2892, 0.5591], ["Sr", 0.6907, 0.1105, 0.563], ["O", 0.9848, 0.6641, 0.4074], ["O", 0.5139, 0.8373, 0.4074], ["O", 0.1002, 0.2408, 0.8295], ["Ti", 0.0806, 0.0999, 0.5831], ["O", 0.6366, 0.0925, 0.977], ["O", 0.7388, 0.2802, 0.8663], ["O", 0.7228, 0.8751, 0.8592], ["O", 0.1514, 0.9309, 0.5877], ["O", 0.573, 0.3192, 0.5346], ["Sr", 0.6739, 0.0764, 0.8976], ["Sr", 0.8632, 0.2792, 0.8021], ["O", 0.0489, 0.5143, 0.8617], ["O", 0.8643, 0.414, 0.9764], ["Sr", 0.8202, 0.7362, 0.4877], ["O", 0.6771, 0.1587, 0.6816], ["O", 0.4941, 0.0933, 0.7959], ["Sr", 0.3316, 0.9832, 0.6421], ["O", 0.5396, 0.5182, 0.4317], ["O", 0.5465, 0.3631, 0.9787], ["O", 0.8712, 0.2624, 0.4294], ["Sr", 0.0632, 0.6726, 0.8047], ["O", 0.2549, 0.3877, 0.724], ["Sr", 0.9311, 0.1319, 0.6725], ["O", 0.3922, 0.0368, 0.7104], ["O", 0.9406, 0.6944, 0.6695], ["O", 0.4815, 0.1613, 0.6108], ["Sr", 0.768, 0.5709, 0.7355]]}, "definitions": "The barrier for holes is the channel's valence edge less the insulator's, and that for electrons is the insulator's conduction edge less the channel's. By our own rule, the glass's valence edge passes over one filled level for every 20 anions, which in oxides usually puts it 0.2 to 0.7 eV under the highest, and with nitrogen can put it further. Its conduction edge passes over up to as many empty levels that are spread over fewer than ten atoms.", "run_times": ["r²SCAN and HSE06 on the channel's crystal in our DFT code (8 atoms): 9 s on 16 vCPUs (AMD EPYC).", "melt, quench and vibrations of the glass with PET-MAD, 6 runs (101 atoms): 1,499 to 1,997 s each on 4 vCPUs (AMD EPYC).", "r²SCAN relaxation of the glass in our DFT code, 6 runs (101 atoms): 167 to 757 s each on 16 vCPUs (AMD EPYC, Intel Xeon).", "levels of the glass in our DFT code, once with HSE06 and twice with dielectric-dependent PBE0, 6 runs (101 atoms): 287 to 1,269 s each on 16 vCPUs (AMD EPYC, Intel Xeon).", "melt and quench of the insulator on the channel with PET-MAD, 10 runs (233 atoms): 551 to 1,121 s each on 16 vCPUs (AMD EPYC, Intel Xeon).", "r²SCAN relaxation of the stack in our DFT code, 10 runs (233 atoms): 143 to 611 s each on 16 vCPUs (AMD EPYC, Intel Xeon)."]}